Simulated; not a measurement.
{"formula": "La2GaSe", "space_group": "Cmcm", "property": "relaxed structure and formation energy", "method": {"name": "r²SCAN+rVV10", "program": "dft", "known_error": "On compounds with a large volume per atom in our tests, it missed measured formation enthalpies by 0.06 eV per atom and volumes by 1.7% on average. Its competing phases and elements may have used any of our builds. Put on one zero, their energies agreed within 0.13 meV per atom in nine of ten, but about one magnetic run in fifty ended in another state."}, "notes": ["A learned potential took the relaxation's first steps, and DFT finished it. No distortion of lower symmetry was looked for, except any that an order of spins or orbitals brings, so the crystal may be unstable against one.", "The hull is built from a list of measured and predicted phases of these elements, in the same method. Most of those were relaxed by a learned potential and then loosely by DFT, which in a few left the potential's cell as it was.", "The states at the Fermi level are averaged over about 0.1 eV.", "A label such as La1 counts that element's sites, in the structure's order.", "The formation energy is relative to double hcp La, α-Ga and trigonal Se.", "Our list of phases has no other structure of this formula, so none was compared."], "values": {"formation_energy_eV_per_atom": -1.472, "energy_above_hull_meV_per_atom": 32, "cohesive_energy_eV_per_atom": 5.02, "band_gap_eV": 0.0, "states_at_fermi_level_per_eV_per_atom": 0.56, "unenhanced_sommerfeld_coefficient_mJ_per_K2_per_mol_of_atoms": 1.32, "density_g_per_cm3": 6.25, "volume_Å3_per_atom": 28.34, "magnetic_order": "none", "dimensions_of_bonding": 3, "is_polar": false, "nearest_neighbours_Å": {"Ga–Ga": 2.69, "La–Se": 3.01}, "neighbours": {"La1": "1 Se at 3.01 Å, 6 Ga (4 at 3.17 and 2 at 3.28 Å) and 2 La at 3.79 Å", "La2": "5 Se (1 at 3.01 and 4 at 3.09 Å) and 1 Ga at 3.56 Å [LaSe₅ square pyramid]", "Ga": "2 Ga at 2.69 Å (104° apart) and 7 La (4 at 3.17, 2 at 3.28 and 1 at 3.56 Å)", "Se": "6 La (2 at 3.01 and 4 at 3.09 Å) [SeLa₆ octahedron, angles 86 to 94°]"}, "lowest_mixture_of_other_formulas": [{"formula": "La4GaSe3", "space_group": "Pm-3m", "share_of_atoms": 0.545, "formation_energy_eV_per_atom": -1.908, "structure_is_from": "Alexandria"}, {"formula": "La3Ga2", "space_group": "C2/c", "share_of_atoms": 0.227, "formation_energy_eV_per_atom": -0.59, "structure_is_by_analogy": true}, {"formula": "La2Ga2Se", "space_group": "R-3m", "share_of_atoms": 0.227, "formation_energy_eV_per_atom": -1.447, "structure_is_from": "Alexandria"}], "energy_above_that_mixture_meV_per_atom": 32}, "structure": {"cell": {"a": 4.463, "b": 23.947, "c": 4.243}, "sites": [["La", "4c", 0, 0.0656, 0.25], ["La", "4c", 0, 0.3169, 0.25], ["Ga", "4c", 0, 0.4654, 0.25], ["Se", "4c", 0, 0.1912, 0.25]], "relaxed_in": "r²SCAN+rVV10", "before_relaxation": {"source": "a calculated one from the Alexandria database", "space_group": "Cmcm", "cell": {"a": 4.46, "b": 24.126, "c": 4.271}, "sites": [["La", "4c", 0, 0.0662, 0.25], ["La", "4c", 0, 0.3164, 0.25], ["Ga", "4c", 0, 0.4649, 0.25], ["Se", "4c", 0, 0.1912, 0.25]]}}, "notes_on_the_results": {"notes": ["Through its 1 Se, La1 shares corners with 5 La (La–Se–La 86 to 180°). Through its 5 Se, La2 shares edges with 8 La, and corners with 9 La (La–Se–La 86 to 180°). That count leaves out Ga.", "The relaxed crystal is itself among the listed phases, one from Alexandria.", "No lower state came from starting with parallel or opposed spins. The relaxation ended with a net 0.09 μB in its cell of 8 atoms, which counts as only a trace, so the final run had no spin."]}, "run_times": {"relaxation_and_ground_state": ["The learned potential PET-MAD, first guess at the structure, which DFT may not use (8 atoms): 18 s on 4 vCPUs (AMD EPYC).", "r²SCAN+rVV10 single point, 10 runs (8 atoms): from 7 s (196 k-points, light settings) to 80 s (144 k-points, spin-polarised, light settings) on 4 vCPUs, summing to 5.5 min.", "r²SCAN+rVV10 single point, 2 runs (16 atoms, spin-polarised, light settings): 16 s (98 k-points) and 70 s (72 k-points) on 16 vCPUs.", "r²SCAN+rVV10 relaxation, 2 runs (8 atoms, 243 k-points, spin-polarised, 5 steps): 36 to 91 s each on 16 vCPUs.", "r²SCAN+rVV10 single point with band energies (8 atoms, 243 k-points, bands at 177 k-points): 7 s on 16 vCPUs (AMD EPYC).", "Together these used 82 vCPU-minutes."]}}